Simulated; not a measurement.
{"formula": "ZnIn", "space_group": "Pm-3m", "property": "optical response and colour of a metal", "method": {"name": "r²SCAN", "program": "dft", "known_error": "In our tests on 21 metals, its reflectance near 633 nm missed the measured one by 4 percentage points in the median, but by 19 to 28 in copper, TiN and AuAl₂, and in an earlier test by 38 in VN."}, "notes": ["The spectrum is that of independent particles, without local fields or spin–orbit coupling. The free electrons' damping isn't calculated, but taken as 0.1 eV. The transitions between bands are smeared by 0.1 eV, and their lifetimes, which would smooth peaks and dips, are left out.", "A reflectance is a flat surface's at normal incidence, and the colour is that of its mirror reflection in daylight. They and ε are means over polarisations. The film is free-standing and has that mean ε, and the sunlight is AM1.5G. The sphere is far smaller than the wavelength, and a value for a range is a mean over photon energy.", "The lowest plasmon is taken as the first energy at which ε₁ rises through zero with an ε₂ under 2, or under 5 if that zero is sharp. The strongest peak of energy loss can lie far higher. Over 8 eV ε₁ often grazes zero, so the plasmon can be many eV wide, and another zero could have counted. Its energy hasn't been tested against measurement."], "values": {"unscreened_plasma_energy_of_free_electrons_eV": 12.06, "lowest_plasmon_eV": 11.42, "interband_onset_eV": null, "reflectance_percent": {"450 nm": 97, "550 nm": 97, "633 nm": 97, "650 nm": 97}, "permittivity_at_633_nm": {"ε1": -46, "ε2": 5.2}, "interband_ε2": {"0.5 eV": 198, "0.75 eV": 57, "1 eV": 20, "1.25 eV": 11, "1.5 eV": 7.5, "2 eV": 3.0, "3 eV": 0.98, "5 eV": 0.25}, "plasmonic_quality_−ε1/ε2_at_633_nm": 9.0, "colour_CIELAB": {"L*": 99, "a*": 0, "b*": 0, "C*": 0}, "sunlight_absorbed_by_an_opaque_piece_percent": 3, "daylight_through_a_10_nm_film_percent": 16, "absorption_of_a_small_sphere_in_water_um2_per_um3": {"400 to 700 nm": 1.2, "700 to 1350 nm": 0.25}, "mean_interband_ε2_from_800_to_2500_nm": 44}, "structure": {"cell": {"a": 3.459}, "sites": [["Zn", "1a", 0, 0, 0], ["In", "1b", 0.5, 0.5, 0.5]], "relaxed_in": "r²SCAN", "starting_structure": "a guess, made by putting other elements into a known structure and scaling its cell"}, "ground_state": {"method": "r²SCAN", "program": "dft", "energy_above_hull_meV_per_atom": 181, "magnetic_order": "none"}, "notes_on_the_results": {"notes": ["With the transitions between bands, the lowest plasmon lies at 11.42 eV, where the mean ε₁ rises through zero and ε₂, with the free electrons' part, is 0.33.", "Up to 8 eV, the mean ε₂ of the transitions between bands has a local peak of 206 at 0.5 eV. It is already over 1 at 0.3 eV, the lowest energy that is looked at, so no onset is given. But it falls under 1 higher up. Counting only energies below 5 eV, it stays there longest from 2.99 eV, and that stretch lasts up to 21 eV, as far as is looked. A clear window, in which it stays under 1 just above the plasmon, is looked for only where the plasmon lies under 5 eV.", "The absorption of a small sphere of it in water has no strong, clear peak between 0.5 and 5 eV, but rises to 36 μm² per μm³ by 5 eV. The sphere's plasmon needs ε₁ near −3.5 and a small ε₂.", "The remaining notes are on the crystal's structure and ground state.", "Another structure of this formula, one from OQMD in space group P6_3/mmc, lies 157 meV per atom below the crystal."]}, "run_times": {"this_property": ["r²SCAN single point with independent-particle optics (2 atoms, 1,458 k-points, 27 bands, k·p interpolation between the k-points): 24 s on 4 vCPUs (Intel Xeon)."]}}